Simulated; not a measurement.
{"formula": "MnPO3F·2H2O", "space_group": "P-1", "property": "phonon spectrum", "method": {"name": "harmonic phonons by finite displacements in r²SCAN+U+rVV10", "program": "The DFT code for the forces and phonopy 4.13 for the interpolation, with our own scripts for the force constants and sums", "known_error": "In our tests of r²SCAN on magnetic insulators, mostly with a U, the highest optical frequency at Γ, without any longitudinal shift, was typically 1% from the measured one and at worst 35% (17 crystals), and the entropy, which lacks the spins' part, up to 22% too low (4)."}, "notes": ["The force constants are from frozen waves at 8 distinct wavevectors, on a superlattice that is at least 10 Å across.", "The LO–TO splitting is from Born charges and ε∞ found by perturbation theory with PBEsol+U, on the crystal as relaxed in PBEsol+U, with a U of 3.9 eV on Mn, so the longitudinal modes and the highest frequency are less sure than the rest.", "The optical frequencies at Γ are without the shift of the longitudinal modes.", "The sums over the modes are given whether or not the crystal survives to each temperature, and leave out anharmonicity, thermal expansion and the spins' part.", "An instability between the calculated wavevectors could be missed, as could a weak one to a uniform strain.", "The Debye temperature is that of a Debye spectrum with the same mean frequency, and can lie far from the usual one, which rests on the sound waves.", "The dispersion's lines are in the reciprocal axes of the conventional cell, and run from Γ up to the wave that doubles the primitive cell. A point with * is interpolated, which is least sure for the lowest branches, and can make a real mode imaginary. At ζ = 0 the longitudinal modes have their shift for that direction.", "Wavevectors q are in the reciprocal axes of the conventional cell.", "The remaining notes are on the crystal's structure and ground state.", "In our tests on oxides of divalent Mn or Ni, the gap in r²SCAN with a U was mostly too narrow, by up to 1.8 eV.", "r²SCAN+U+rVV10 can choose the wrong magnetic order, or give one to a crystal that really has none."], "caution": "Some of these results are doubtful; see the notes after them.", "structure": {"cell": {"a": 5.436, "b": 5.663, "c": 7.891, "alpha": 80.63, "beta": 75.77, "gamma": 71.15}, "sites": [["Mn", "2i", 0.0288, 0.2987, 0.1799], ["H", "2i", 0.2223, 0.5768, 0.4689], ["H", "2i", 0.2334, 0.8397, 0.4803], ["H", "2i", 0.2843, 0.6687, 0.185], ["H", "2i", 0.4691, 0.3926, 0.1965], ["P", "2i", 0.3524, 0.0859, 0.7992], ["O", "2i", 0.1967, 0.6947, 0.5536], ["O", "2i", 0.2057, 0.316, 0.8995], ["O", "2i", 0.2549, 0.86, 0.8679], ["O", "2i", 0.2855, 0.499, 0.2343], ["O", "2i", 0.3482, 0.9725, 0.2346], ["F", "2i", 0.2793, 0.1687, 0.6117]], "relaxed_in": "r²SCAN+U+rVV10 (U = 1.7 eV on Mn)", "starting_structure": "a calculated one from the Materials Project"}, "values": {"has_imaginary_modes": false, "highest_frequency_cm-1": 3677, "optical_frequencies_at_gamma_cm-1": [78, 82, 96, 124, 127, 128, 134, 137, 144, 151, 160, 166, 183, 189, 190, 206, 212, 225, 226, 238, 246, 278, 288, 326, 335, 363, 367, 374, 377, 403, 405, 434, 437, 485, 506, 506, 520, 523, 530, 540, 560, 578, 601, 628, 663, 677, 731, 791, 796, 803, 854, 1000, 1018, 1111, 1116, 1125, 1131, 1646, 1656, 1663, 1672, 3335, 3339, 3549, 3558, 3592, 3598, 3649, 3652], "highest_longitudinal_frequency_at_gamma_cm-1": 3677, "frequencies_at_zone_boundary_cm-1": {"q = (0, 0, 1/2)": [45, 52, 59, 70, 71, 99, 104, 120, 125, 133, 143, 145, 153, 164, 173, 187, 192, 202, 208, 216, 219, 231, 235, 247, 278, 289, 334, 334, 363, 366, 373, 378, 387, 423, 432, 440, 486, 500, 518, 520, 525, 539, 542, 561, 585, 609, 628, 662, 688, 731, 788, 801, 846, 850, 1014, 1018, 1112, 1122, 1131, 1133, 1652, 1660, 1661, 1689, 3336, 3339, 3550, 3566, 3592, 3601, 3649, 3659], "q = (1/2, 0, 1/2)": [50, 81, 93, 96, 104, 104, 115, 127, 128, 138, 139, 157, 165, 170, 175, 185, 191, 201, 207, 210, 212, 218, 230, 237, 264, 267, 340, 345, 360, 366, 370, 377, 387, 408, 430, 435, 502, 508, 513, 523, 539, 547, 556, 578, 580, 608, 613, 665, 706, 727, 785, 798, 842, 850, 1005, 1020, 1107, 1120, 1150, 1167, 1647, 1660, 1662, 1668, 3342, 3352, 3551, 3559, 3594, 3595, 3648, 3654], "q = (0, 1/2, 1/2)": [62, 78, 92, 99, 101, 103, 112, 114, 134, 138, 147, 155, 156, 159, 175, 184, 189, 200, 200, 209, 212, 217, 254, 257, 276, 293, 328, 332, 362, 364, 383, 384, 401, 407, 427, 432, 488, 497, 505, 516, 532, 546, 564, 575, 591, 613, 623, 660, 708, 734, 803, 803, 831, 831, 1004, 1014, 1103, 1123, 1138, 1196, 1647, 1651, 1654, 1662, 3338, 3351, 3551, 3557, 3598, 3606, 3649, 3664], "q = (1/2, 0, 0)": [69, 77, 85, 102, 106, 113, 114, 116, 129, 139, 144, 144, 166, 168, 176, 183, 190, 200, 205, 214, 217, 226, 231, 236, 260, 268, 339, 344, 354, 374, 380, 382, 396, 400, 418, 439, 483, 502, 525, 537, 538, 538, 549, 581, 581, 609, 615, 664, 708, 723, 792, 793, 819, 858, 1012, 1015, 1100, 1121, 1142, 1187, 1650, 1654, 1664, 1667, 3336, 3363, 3550, 3556, 3594, 3595, 3647, 3655], "q = (1/2, 1/2, 1/2)": [70, 77, 86, 99, 101, 113, 113, 118, 136, 137, 139, 146, 151, 153, 182, 183, 187, 190, 206, 212, 216, 230, 244, 246, 276, 283, 324, 334, 362, 365, 381, 383, 404, 423, 446, 446, 494, 511, 514, 515, 538, 541, 564, 567, 588, 592, 620, 653, 703, 715, 810, 814, 825, 828, 1008, 1011, 1110, 1116, 1159, 1178, 1642, 1652, 1660, 1669, 3339, 3340, 3550, 3558, 3596, 3601, 3650, 3660], "q = (1/2, 1/2, 0)": [72, 81, 85, 104, 110, 110, 119, 122, 130, 138, 141, 144, 154, 157, 164, 170, 180, 194, 204, 212, 216, 235, 245, 250, 275, 287, 328, 328, 358, 371, 382, 382, 407, 424, 442, 452, 483, 511, 515, 519, 537, 544, 560, 564, 590, 595, 607, 658, 700, 715, 796, 816, 831, 832, 1003, 1015, 1111, 1114, 1168, 1171, 1642, 1652, 1663, 1667, 3336, 3343, 3550, 3556, 3599, 3599, 3649, 3664], "q = (0, 1/2, 0)": [75, 78, 81, 91, 96, 108, 115, 128, 136, 139, 144, 147, 150, 164, 184, 185, 193, 197, 199, 200, 210, 224, 251, 256, 268, 295, 328, 329, 361, 370, 380, 389, 404, 414, 425, 434, 485, 488, 503, 526, 533, 553, 554, 565, 587, 606, 633, 658, 711, 731, 794, 797, 835, 838, 1006, 1011, 1109, 1120, 1133, 1203, 1647, 1650, 1654, 1663, 3339, 3352, 3549, 3557, 3595, 3609, 3654, 3663]}, "dispersion_cm-1": {"(ζ, 0, 0)": {"ζ = 0": [0, 0, 0, 78, 82, 97, 124, 127, 132, 134, 137, 144, 151, 160, 166, 183, 189, 190, 206, 212, 225, 238, 246, 264, 283, 288, 326, 335, 363, 368, 374, 377, 405, 405, 433, 437, 504, 507, 512, 523, 524, 530, 550, 572, 578, 603, 628, 663, 708, 731, 792, 796, 804, 854, 999, 1018, 1111, 1123, 1131, 1184, 1648, 1656, 1663, 1672, 3335, 3376, 3549, 3559, 3592, 3598, 3649, 3652], "ζ = 1/4*": [43, 48, 75, 94, 102, 116, 119, 120, 125, 128, 141, 145, 154, 165, 168, 177, 184, 189, 208, 218, 225, 232, 241, 256, 268, 272, 334, 345, 358, 369, 377, 378, 399, 414, 418, 439, 492, 505, 518, 526, 529, 542, 549, 578, 579, 603, 623, 662, 708, 727, 792, 794, 812, 856, 1004, 1019, 1105, 1121, 1138, 1186, 1649, 1655, 1663, 1670, 3335, 3370, 3550, 3558, 3593, 3597, 3648, 3654], "ζ = 1/2": [69, 77, 85, 102, 106, 113, 114, 116, 129, 139, 144, 144, 166, 168, 176, 183, 190, 200, 205, 214, 217, 226, 231, 236, 260, 268, 339, 344, 354, 374, 380, 382, 396, 400, 418, 439, 483, 502, 525, 537, 538, 538, 549, 581, 581, 609, 615, 664, 708, 723, 792, 793, 819, 858, 1012, 1015, 1100, 1121, 1142, 1187, 1650, 1654, 1664, 1667, 3336, 3363, 3550, 3556, 3594, 3595, 3647, 3655]}, "(0, ζ, 0)": {"ζ = 0": [0, 0, 0, 78, 82, 97, 124, 127, 128, 134, 140, 144, 151, 163, 166, 189, 189, 192, 209, 212, 225, 227, 238, 246, 288, 320, 326, 335, 363, 369, 376, 377, 404, 405, 433, 437, 486, 507, 509, 523, 526, 530, 540, 578, 590, 604, 628, 663, 690, 731, 794, 796, 808, 854, 1000, 1018, 1111, 1120, 1131, 1190, 1649, 1656, 1663, 1676, 3335, 3363, 3549, 3558, 3592, 3629, 3649, 3672], "ζ = 1/4*": [39, 49, 80, 88, 95, 108, 117, 124, 131, 135, 140, 145, 156, 157, 170, 181, 190, 196, 203, 215, 218, 225, 242, 252, 289, 297, 326, 336, 363, 373, 374, 385, 402, 412, 426, 437, 485, 497, 503, 524, 535, 540, 544, 572, 589, 606, 631, 661, 700, 731, 794, 796, 818, 849, 1002, 1015, 1110, 1120, 1131, 1197, 1650, 1651, 1663, 1666, 3336, 3359, 3549, 3558, 3593, 3620, 3652, 3667], "ζ = 1/2": [75, 78, 81, 91, 96, 108, 115, 128, 136, 139, 144, 147, 150, 164, 184, 185, 193, 197, 199, 200, 210, 224, 251, 256, 268, 295, 328, 329, 361, 370, 380, 389, 404, 414, 425, 434, 485, 488, 503, 526, 533, 553, 554, 565, 587, 606, 633, 658, 711, 731, 794, 797, 835, 838, 1006, 1011, 1109, 1120, 1133, 1203, 1647, 1650, 1654, 1663, 3339, 3352, 3549, 3557, 3595, 3609, 3654, 3663]}, "(0, 0, ζ)": {"ζ = 0": [0, 0, 0, 78, 82, 97, 124, 127, 128, 134, 139, 144, 151, 166, 171, 186, 189, 195, 212, 213, 225, 227, 246, 252, 278, 288, 326, 338, 363, 367, 374, 377, 405, 407, 433, 437, 486, 507, 513, 520, 523, 530, 543, 562, 578, 617, 628, 663, 681, 731, 793, 796, 839, 854, 1014, 1018, 1111, 1123, 1128, 1131, 1653, 1656, 1663, 1691, 3335, 3344, 3549, 3582, 3592, 3601, 3649, 3652], "ζ = 1/4*": [27, 29, 46, 73, 81, 94, 117, 122, 129, 134, 138, 144, 154, 162, 180, 181, 191, 195, 210, 219, 223, 226, 244, 246, 277, 289, 329, 337, 363, 369, 371, 377, 392, 419, 432, 439, 486, 503, 515, 519, 526, 534, 543, 561, 581, 614, 627, 662, 685, 731, 790, 799, 842, 853, 1014, 1018, 1111, 1123, 1129, 1132, 1653, 1658, 1663, 1690, 3335, 3342, 3549, 3574, 3592, 3601, 3649, 3656], "ζ = 1/2": [45, 52, 59, 70, 71, 99, 104, 120, 125, 133, 143, 145, 153, 164, 173, 187, 192, 202, 208, 216, 219, 231, 235, 247, 278, 289, 334, 334, 363, 366, 373, 378, 387, 423, 432, 440, 486, 500, 518, 520, 525, 539, 542, 561, 585, 609, 628, 662, 688, 731, 788, 801, 846, 850, 1014, 1018, 1112, 1122, 1131, 1133, 1652, 1660, 1661, 1689, 3336, 3339, 3550, 3566, 3592, 3601, 3649, 3659]}}, "density_of_states": {"bin_width_cm-1": 200, "percent_of_modes": [25, 20, 17, 8, 4, 8, 0, 0, 6, 0, 0, 0, 0, 0, 0, 0, 3, 5, 4]}, "mean_frequency_cm-1": 847, "mean_frequency_by_element_cm-1": {"Mn": 187, "H": 1671, "P": 638, "O": 461, "F": 351}, "debye_temperature_of_the_mean_frequency_K": 1625, "widest_gap_cm-1": 1641, "branch_groups": [{"branches": 28, "range_cm-1": [0, 348], "kinetic_energy_percent": {"O": 57, "Mn": 20, "F": 12}}, {"branches": 8, "range_cm-1": [354, 452], "kinetic_energy_percent": {"O": 57, "H": 26, "F": 11}}, {"branches": 11, "range_cm-1": [481, 633], "kinetic_energy_percent": {"H": 43, "O": 39, "P": 11}}, {"branches": 1, "range_cm-1": [653, 665], "kinetic_energy_percent": {"H": 88}}, {"branches": 2, "range_cm-1": [677, 736], "kinetic_energy_percent": {"H": 84}}, {"branches": 4, "range_cm-1": [785, 858], "kinetic_energy_percent": {"H": 50, "F": 24, "P": 17}}, {"branches": 2, "range_cm-1": [999, 1020], "kinetic_energy_percent": {"O": 85, "P": 13}}, {"branches": 4, "range_cm-1": [1100, 1203], "kinetic_energy_percent": {"O": 55, "P": 44}}, {"branches": 4, "range_cm-1": [1642, 1693], "kinetic_energy_percent": {"H": 93}}, {"branches": 2, "range_cm-1": [3334, 3389], "kinetic_energy_percent": {"H": 94}}, {"branches": 2, "range_cm-1": [3548, 3582], "kinetic_energy_percent": {"H": 94}}, {"branches": 2, "range_cm-1": [3591, 3634], "kinetic_energy_percent": {"H": 95}}, {"branches": 2, "range_cm-1": [3647, 3677], "kinetic_energy_percent": {"H": 94}}], "zero_point_energy_meV_per_atom": 157.6, "vibrational_free_energy_meV_per_atom": {"50 K": 157, "100 K": 156, "200 K": 149, "298 K": 136, "600 K": 68, "1000 K": -68}, "vibrational_entropy_J_per_K_mol_atoms": {"50 K": 1.1, "100 K": 4.1, "200 K": 10.2, "298 K": 15.4, "600 K": 27.2, "1000 K": 37.4}, "isochoric_heat_capacity_J_per_K_mol_atoms": {"50 K": 2.5, "100 K": 6.3, "200 K": 11.4, "298 K": 14.5, "600 K": 18.9, "1000 K": 21.2}, "isochoric_specific_heat_at_298_K_J_per_g_K": 0.922, "mean_on_site_force_constant_N_per_m": {"Mn": 149, "H": 271, "P": 1047, "O": 441, "F": 213}, "rms_displacement_along_one_axis_at_298_K_Å": {"Mn": 0.102, "H": 0.195, "P": 0.094, "O": 0.125, "F": 0.138}, "rms_displacement_along_one_axis_at_0_K_Å": {"Mn": 0.047, "H": 0.149, "P": 0.045, "O": 0.067, "F": 0.069}, "rms_displacement_by_axis_at_298_K_Å": {"Mn": {"a": 0.095, "b": 0.1, "c": 0.112}, "H": {"a": 0.194, "b": 0.172, "c": 0.222}, "P": {"a": 0.089, "b": 0.089, "c": 0.104}, "O": {"a": 0.123, "b": 0.111, "c": 0.139}, "F": {"a": 0.154, "b": 0.147, "c": 0.108}}}, "ground_state": {"method": "r²SCAN+U+rVV10", "program": "dft", "energy_above_hull_meV_per_atom": 10, "magnetic_order": "antiferromagnetic"}, "notes_on_the_results": {"notes": ["The zone's boundary is listed only where a wave doubles the cell. The softest mode there has 38% of its kinetic energy on O, 35% on Mn and 18% on P.", "The displacements are rough, since they rest on long waves that slide layers, chains or molecules past one another.", "The forces are those of its calculated antiferromagnetic order at 0 K."]}, "run_times": {"this_property": ["r²SCAN+U+rVV10 single point, 334 runs (spin-polarised): from 13 s (48 atoms, 32 k-points) to 64 s (96 atoms, 16 k-points) on 16 vCPUs, summing to 2.4 h.", "PBEsol+U single point (48 atoms, 30 k-points, spin-polarised): 11 s on 16 vCPUs (AMD EPYC).", "PBEsol+U relaxation, 3 runs (48 atoms, spin-polarised): from 20 s (24 k-points, 2 steps) to 44 s (96 k-points, 2 steps) on 16 vCPUs (AMD EPYC), summing to 97 s.", "PBEsol+U single point with band energies, 2 runs (48 atoms, 96 k-points, spin-polarised): 35 s (bands at 22 k-points) and 46 s (bands at 68 k-points) on 16 vCPUs (AMD EPYC).", "PBEsol+U DFPT permittivity and Born charges with their ground state (48 atoms, 24 k-points, further k-points of its own for the field's response, spin-polarised): 71 s on 16 vCPUs (AMD EPYC).", "phonopy, phonon spectrum and thermal properties from given force constants (24 atoms): 10 s on 4 vCPUs (AMD EPYC).", "phonopy, phonon density of states from given force constants (24 atoms): 5 s on 4 vCPUs (AMD EPYC).", "phonopy, phonon dispersion from given force constants (24 atoms): 1 s on 4 vCPUs (AMD EPYC).", "Together these used 40 vCPU-hours."]}}